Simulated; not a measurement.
{"formula": "Cs6AuH2Br3", "space_group": "C2/m", "property": "band gap", "method": {"name": "HSE06, without phonons or spin–orbit coupling, but for the values that name the coupling", "program": "dft", "known_error": "In our tests on 150 semiconductors to which it gave 1 to 4 eV, HSE06 missed the measured gap by 0.3 eV on average, and was up to about 1 eV too narrow in ionic ones."}, "notes": ["The change that spin–orbit coupling makes to the gap is from HSE06 made self-consistent with it.", "In our tests on 16 gaps under 4 eV, HSE06 with the coupling was 0.2 eV narrower than measured on average, and it can be 1 eV narrower in an ionic crystal.", "Coordinates of k are in the reciprocal axes of the conventional cell."], "structure": {"cell": {"a": 21.368, "b": 4.906, "c": 9.865, "beta": 103.54}, "sites": [["Cs", "4i", 0.1689, 0, 0.1076], ["Cs", "4i", 0.1736, 0, 0.569], ["Cs", "4i", 0.4874, 0, 0.7444], ["Au", "2a", 0, 0, 0], ["H", "4i", 0.3286, 0, 0.6589], ["Br", "2c", 0, 0, 0.5], ["Br", "4i", 0.3388, 0, 0.167]], "relaxed_in": "r²SCAN+rVV10", "starting_structure": "a calculated one from the Alexandria database"}, "values": {"band_gap_eV": 3.6, "gap_type": "indirect", "valence_top_at": "zone-boundary point k = (0.5, 0.5, −0.5)", "conduction_bottom_at": "zone-boundary point k = (1, 0, −0.5)", "least_direct_gap_eV": 3.64, "least_direct_gap_at": "zone-boundary point k = (1, 0, −0.5)", "band_gap_with_spin_orbit_eV": 3.52, "least_direct_gap_with_spin_orbit_eV": 3.56}, "ground_state": {"method": "r²SCAN+rVV10", "program": "dft", "energy_above_hull_meV_per_atom": 62, "band_gap_eV": 2.92, "band_gap_with_spin_orbit_eV": 2.84, "magnetic_order": "none"}, "run_times": {"this_property": ["HSE06 single point with band energies (12 atoms, 30 k-points, bands at 7 k-points): 38 s on 32 vCPUs (Intel Xeon).", "HSE06 single point with band energies (12 atoms, 10 k-points, bands at 2 k-points): 20 s on 16 vCPUs (Intel Xeon).", "HSE06+SOC single point with band energies (12 atoms, 10 k-points, bands at 2 k-points): 2.2 min on 16 vCPUs (Intel Xeon).", "Together these used 62 vCPU-minutes."]}}